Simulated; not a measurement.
{"material": "amorphous Sb₅₇Te₄₃", "nominal_atomic_percent": {"Sb": 57.0, "Te": 43.0}, "how_its_cells_were_made": "A learned potential (a NEP) cooled 6 melts of about 100 atoms (starting temperature 1200 K) at 0.7 to 6.3 K/ps, under 0.3 GPa, and another, PET-MAD, annealed them. VASP, in r²SCAN+rVV10 without spin, then relaxed each glass's atoms and volume at 0 K. The melts were cooled under a load, which was chosen to bring six trial glasses near their measured densities. So fast a quench leaves more disorder than a real glass has, and the composition may really crystallise or unmix.", "cell": "Number 5 of 6. One cell's values scatter about the glass's.", "atoms_in_the_cell": {"Sb": 56, "Te": 42}, "structure": {"method": "A learned potential's quench, last relaxed in r²SCAN+rVV10 by our DFT code.", "cubic_cell_side_angstrom": 14.945, "positions_angstrom": {"Sb": [[9.5, 6.16, 5.09], [14.86, 1.27, 0.45], [7.12, 5.49, 13.92], [1.35, 2.81, 6.51], [1.42, 8.49, 8.79], [7.14, 13.93, 7.7], [4.47, 4.65, 13.14], [6.46, 4.5, 7.78], [0.1, 12.96, 6.73], [2.52, 9.86, 1.28], [14.26, 0.13, 10.63], [10.44, 0.89, 12.6], [7.09, 1.32, 1.77], [11.22, 9.22, 2.92], [3.22, 3.0, 10.16], [14.68, 9.25, 1.79], [11.71, 9.62, 10.86], [11.06, 11.03, 5.83], [6.32, 10.94, 11.27], [9.37, 4.71, 2.47], [11.6, 5.25, 8.55], [9.82, 14.71, 6.98], [7.04, 9.2, 0.85], [12.71, 3.19, 0.67], [3.1, 6.7, 14.69], [0.84, 4.68, 2.66], [13.78, 0.72, 3.95], [12.82, 2.73, 9.54], [6.73, 5.78, 1.83], [9.32, 2.09, 3.73], [4.04, 9.91, 5.43], [8.74, 13.54, 0.86], [8.4, 9.95, 6.64], [4.07, 9.5, 9.79], [3.76, 2.36, 14.82], [9.05, 8.79, 11.77], [7.26, 0.1, 10.38], [5.33, 8.02, 7.27], [0.15, 2.09, 12.58], [14.02, 7.84, 14.22], [6.05, 0.79, 14.02], [2.64, 14.0, 0.92], [4.91, 13.07, 14.2], [10.35, 6.33, 12.55], [6.65, 12.47, 4.62], [2.64, 13.92, 5.66], [9.56, 10.0, 14.37], [0.58, 7.36, 3.81], [3.71, 5.68, 8.01], [7.35, 6.76, 9.46], [2.49, 10.24, 12.21], [1.58, 13.27, 9.27], [1.43, 7.57, 12.48], [5.39, 0.05, 3.92], [13.37, 13.75, 0.52], [12.8, 7.04, 4.94]], "Te": [[0.83, 12.52, 14.34], [5.23, 3.46, 2.41], [6.59, 6.19, 5.36], [12.37, 13.74, 12.2], [14.05, 12.96, 3.3], [6.45, 11.88, 1.77], [2.81, 1.03, 12.24], [9.66, 7.79, 8.0], [0.51, 4.95, 14.79], [8.51, 8.96, 3.85], [4.42, 6.81, 10.81], [8.63, 3.2, 14.53], [10.6, 7.53, 0.79], [12.9, 9.14, 6.92], [11.42, 12.61, 8.1], [12.75, 6.94, 11.01], [10.85, 11.78, 1.7], [9.32, 13.4, 4.45], [13.07, 4.05, 3.39], [3.03, 4.77, 5.28], [12.79, 10.37, 13.38], [13.74, 0.58, 6.78], [6.1, 2.69, 10.46], [8.2, 11.73, 9.35], [1.67, 1.36, 4.04], [0.35, 10.78, 10.27], [0.32, 4.18, 9.9], [3.82, 8.12, 3.08], [6.93, 1.63, 5.64], [8.7, 12.69, 13.18], [9.88, 1.14, 9.8], [5.17, 8.72, 13.72], [2.95, 12.09, 3.16], [9.92, 3.79, 6.63], [12.13, 3.22, 12.3], [3.93, 12.07, 7.76], [9.04, 4.76, 10.63], [3.25, 1.08, 7.93], [10.95, 0.97, 1.19], [1.31, 9.7, 6.24], [4.55, 13.19, 11.31], [14.03, 5.45, 6.99]]}}, "density": {"method": "The volume that VASP's r²SCAN+rVV10 gave after the learned potential's quench.", "known_error": "It was about 4% under the measured density in 32 chalcogenide glasses and films.", "g_per_cm3": 6.06}, "thermal_conductivity": {"method": "Calculated by the harmonic theory of Allen and Feldman, in r²SCAN+rVV10 without spin, by our plane-wave PAW DFT code. That relaxed the cell's atoms again at its volume, to 0.003 eV/Å, and found its force constants by perturbation theory, at 300 eV and Γ. They were interpolated to 4×4×4 wavevectors. The long-ranged forces of the Born charges are left out in this cell, where the filled and empty levels at that k-point, which may be a defect's, lie within 0.5 eV, and the levels there are smeared by 0.05 eV. A mode's diffusivity sums its couplings to the others by the heat flux, and we gave that sum's delta function a Gaussian's standard deviation of 0.28 meV, which is four spacings of the lower half of the modes. The modes have Bose–Einstein statistics, and the structure is frozen at every temperature. Anharmonicity, the long free paths of sound waves, any electrons' heat and a film's interfaces are left out.", "known_error": "It usually reads low, and it failed its check on changes. For about 35 chalcogenide glasses and films at room temperature, it gave a median of about 0.75 of the measured value, and 0.6 to 1.15 for eight in ten. Most bulk selenides read about 0.7, as did Ge₂Sb₂Te₅, the best-measured film, while one laboratory's films and two Te-rich glasses mostly read high. It followed the changes among bulk Ge–Ga–Se glasses, but among like tellurides it did worse than assuming none. Other temperatures are unchecked, and many such glasses soften or crystallise below 600 K.", "at_300_k_w_per_m_k": 0.174, "along_x_y_and_z_at_300_k_w_per_m_k": [0.17, 0.165, 0.186], "by_temperature_w_per_m_k": {"100 K": 0.162, "150 K": 0.169, "200 K": 0.172, "250 K": 0.173, "300 K": 0.174, "400 K": 0.175, "500 K": 0.175, "600 K": 0.175}}, "notes_on_the_results": {"remarks": ["5 of the 6 melts showed Bragg peaks at first, and ended amorphous only when cooled again, faster."]}, "run_times": ["r²SCAN+rVV10 relaxation, perturbation theory and Allen–Feldman sums in our DFT code (98 atoms): 2,772 s on 16 vCPUs (AMD EPYC)."]}